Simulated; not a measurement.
{"formula": "Sr2Ag7In", "space_group": "P-4m2", "property": "relaxed structure and formation energy", "method": {"name": "r²SCAN", "program": "dft", "known_error": "On alloys and other crystals with few anions or none in our tests, it missed measured formation enthalpies by 0.05 eV per atom and volumes by 1.5% on average. Its competing phases and elements may have used any of our builds. Put on one zero, their energies agreed within 0.13 meV per atom in nine of ten, but about one magnetic run in fifty ended in another state."}, "notes": ["A learned potential took the relaxation's first steps, and DFT finished it. No distortion of lower symmetry was looked for, except any that an order of spins or orbitals brings, so the crystal may be unstable against one.", "The hull is built from a list of measured and predicted phases of these elements, in the same method. Most of those were relaxed by a learned potential and then loosely by DFT, which in a few left the potential's cell as it was.", "In our tests the cohesive energies of 22 transition metals missed by 0.4 eV per atom on average, and a compound carries its elements' errors in proportion.", "The states at the Fermi level are averaged over about 0.1 eV.", "A label such as Ag1 counts that element's sites, in the structure's order.", "The formation energy is relative to fcc Sr (ferromagnetic in r²SCAN, unlike the real metal; the moments lower that metal by about 8 meV per Sr atom), fcc Ag and tetragonal In.", "Our list of phases has no other structure of this formula, so none was compared."], "values": {"formation_energy_eV_per_atom": -0.187, "energy_above_hull_meV_per_atom": 66, "cohesive_energy_eV_per_atom": 2.79, "band_gap_eV": 0.0, "states_at_fermi_level_per_eV_per_atom": 0.36, "unenhanced_sommerfeld_coefficient_mJ_per_K2_per_mol_of_atoms": 0.86, "density_g_per_cm3": 7.33, "volume_Å3_per_atom": 23.68, "magnetic_order": "none", "dimensions_of_bonding": 3, "is_polar": false, "nearest_neighbours_Å": {"Ag–Ag": 2.71, "Ag–In": 2.82, "Sr–Ag": 3.35}, "neighbours": {"Sr": "14 Ag at 3.35 to 3.87 Å and 2 In at 3.87 Å", "Ag1 and Ag2": "8 Ag at 2.78 to 3.09 Å and 4 Sr at 3.73 Å [distorted cuboctahedron]", "Ag3": "4 Ag at 2.82 Å, 4 In at 3.09 Å and 4 Sr at 3.87 Å", "Ag4": "3 Ag (1 at 2.71 and 2 at 2.82 Å), 2 In at 2.82 Å and 4 Sr at 3.39 Å", "Ag5": "5 Ag (1 at 2.71 and 4 at 2.78 Å) and 4 Sr at 3.35 Å", "In": "8 Ag (4 at 2.82 and 4 at 3.09 Å) and 4 Sr at 3.87 Å"}, "lowest_mixture_of_other_formulas": [{"formula": "SrAg5", "space_group": "P6/mmm", "share_of_atoms": 0.8, "formation_energy_eV_per_atom": -0.181, "structure_is_from": "the Materials Project"}, {"formula": "SrIn2", "space_group": "P6_3/mmc", "share_of_atoms": 0.1, "formation_energy_eV_per_atom": -0.621, "structure_is_from": "the Materials Project"}, {"formula": "SrAgIn", "space_group": "Imm2", "share_of_atoms": 0.1, "formation_energy_eV_per_atom": -0.459, "structure_is_from": "OQMD"}], "energy_above_that_mixture_meV_per_atom": 66}, "structure": {"cell": {"a": 4.365, "c": 12.431}, "sites": [["Sr", "2g", 0, 0.5, 0.2434], ["Ag", "1a", 0, 0, 0], ["Ag", "1b", 0.5, 0.5, 0], ["Ag", "1c", 0.5, 0.5, 0.5], ["Ag", "2g", 0, 0.5, 0.6442], ["Ag", "2g", 0, 0.5, 0.862], ["In", "1d", 0, 0, 0.5]], "relaxed_in": "r²SCAN", "before_relaxation": {"source": "a calculated one from the Alexandria database", "space_group": "P-4m2", "cell": {"a": 4.47, "c": 12.319}, "sites": [["Sr", "2g", 0, 0.5, 0.2411], ["Ag", "1a", 0, 0, 0], ["Ag", "1b", 0.5, 0.5, 0], ["Ag", "1c", 0.5, 0.5, 0.5], ["Ag", "2g", 0, 0.5, 0.6427], ["Ag", "2g", 0, 0.5, 0.8628], ["In", "1d", 0, 0, 0.5]]}}, "notes_on_the_results": {"notes": ["No lower state came from starting with parallel spins."]}, "run_times": {"relaxation_and_ground_state": ["The learned potential PET-MAD, first guess at the structure, which DFT may not use (10 atoms): 16 s on 4 vCPUs (AMD EPYC).", "r²SCAN single point, 5 runs (10 atoms): from 16 s (128 k-points, light settings) to 41 s (384 k-points) on 4 vCPUs (Intel Xeon), summing to 2.5 min.", "r²SCAN relaxation (10 atoms, 144 k-points, 5 steps): 37 s on 4 vCPUs (Intel Xeon).", "r²SCAN relaxation (10 atoms, 384 k-points, 5 steps): 34 s on 16 vCPUs (Intel Xeon).", "r²SCAN single point with band energies (10 atoms, 196 k-points, bands at 111 k-points): 30 s on 16 vCPUs (Intel Xeon).", "Together these used 31 vCPU-minutes."]}}